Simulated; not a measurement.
{"formula": "C18H34N4O10U", "space_group": "P-1", "property": "Bader charges", "method": {"name": "r²SCAN+rVV10, with Bader's analysis of the density", "program": "our DFT code", "known_error": "In our tests on over 100 crystals, our DFT code's and VASP's mean charges of an element differed by 0.01 e in the median, and by about 0.3 e at most, in perchlorates, where our DFT code's match a calculation with all the electrons."}, "notes": ["Sites are numbered by element in the order of the structure's list, and are given only where an element's atoms differ by 0.05 e or more.", "A Bader charge is not an oxidation state: in a salt it's usually smaller, and in an alloy it also counts how the atoms share the space.", "Our own script averages the atoms' charges, and gives any maximum of the density on a bond between two like atoms of a non-metal or metalloid to those atoms.", "The values leave out spin–orbit coupling.", "The remaining notes are on the crystal's structure and ground state.", "In a crystal of molecules, the gap in r²SCAN+rVV10 was typically 35 to 45% narrower than by G₀W₀ in our tests.", "With spin–orbit coupling a gap in r²SCAN+rVV10 is usually too narrow, so it needn't be nearer the real one than the gap without."], "structure": {"cell": {"a": 7.121, "b": 8.916, "c": 10.146, "alpha": 105.45, "beta": 102.95, "gamma": 98.11}, "sites": [["N", "2i", 0.2312, 0.2458, 0.2712], ["N", "2i", 0.2773, 0.3022, 0.7609], ["H", "2i", 0.0262, 0.7142, 0.5017], ["H", "2i", 0.0832, 0.8642, 0.4247], ["H", "2i", 0.1081, 0.6723, 0.2111], ["H", "2i", 0.1111, 0.5202, 0.2902], ["H", "2i", 0.1419, 0.6225, 0.9538], ["H", "2i", 0.1903, 0.4497, 0.9982], ["H", "2i", 0.1827, 0.6548, 0.7272], ["H", "2i", 0.2137, 0.4985, 0.5891], ["H", "2i", 0.2649, 0.7621, 0.4822], ["H", "2i", 0.2851, 0.9445, 0.7389], ["H", "2i", 0.3823, 0.5856, 0.9779], ["H", "2i", 0.3737, 0.8864, 0.2981], ["H", "2i", 0.4228, 0.3273, 0.6056], ["H", "2i", 0.4105, 0.5955, 0.7439], ["H", "2i", 0.3966, 0.0534, 0.5713], ["H", "2i", 0.4717, 0.0781, 0.8836], ["H", "2i", 0.4224, 0.6174, 0.2191], ["U", "1a", 0, 0, 0], ["C", "2i", 0.0481, 0.6239, 0.2847], ["C", "2i", 0.1082, 0.7479, 0.4313], ["C", "2i", 0.1762, 0.4388, 0.7792], ["C", "2i", 0.2255, 0.5289, 0.9378], ["C", "2i", 0.2352, 0.1802, 0.8088], ["C", "2i", 0.2511, 0.5521, 0.704], ["C", "2i", 0.3694, 0.0671, 0.7818], ["C", "2i", 0.4497, 0.2964, 0.7038], ["C", "2i", 0.4724, 0.1235, 0.6812], ["O", "2i", 0.1021, 0.1656, 0.8706], ["O", "2i", 0.135, 0.1127, 0.2679], ["O", "2i", 0.2088, 0.9133, 0.9918], ["O", "2i", 0.2224, 0.2645, 0.1498], ["O", "2i", 0.3238, 0.3484, 0.3812]], "relaxed_in": "r²SCAN+rVV10", "starting_structure": "a measured one from the Crystallography Open Database"}, "values": {"mean_charges_e": {"N": -0.19, "H": 0.03, "U": 3.06, "C": 0.23, "O": -0.76}, "charges_of_unlike_sites_e": {"N1": 0.88, "N2": -1.26, "H1": 0.01, "H2": 0.01, "H3": 0.02, "H4": 0.02, "H5": 0.04, "H6": 0.04, "H7": 0.01, "H8": 0.03, "H9": 0.01, "H10": 0.05, "H11": 0.0, "H12": 0.04, "H13": 0.08, "H14": 0.04, "H15": 0.02, "H16": 0.09, "H17": 0.04, "C1": 0.02, "C2": -0.02, "C3": 0.36, "C4": -0.03, "C5": 1.46, "C6": -0.02, "C7": -0.01, "C8": 0.32, "C9": 0.02, "O1": -1.24, "O2": -0.58, "O3": -0.92, "O4": -0.59, "O5": -0.48}, "mean_basin_volumes_Å3": {"N": 8.2, "H": 6.5, "U": 14.6, "C": 8.2, "O": 16.1}}, "ground_state": {"method": "r²SCAN+rVV10", "program": "our DFT code", "energy_above_hull_meV_per_atom": 236, "magnetic_order": "none"}, "notes_on_the_results": {"notes": ["The basins leave out 2% of the cell, where the density is under 0.001 electrons per bohr³.", "The remaining notes are on the crystal's structure and ground state.", "Its volume ends 6% smaller than in the measured structure from which it began. The calculation leaves out thermal and zero-point expansion."]}, "run_times": {"this_property": ["Our DFT code, r²SCAN+rVV10 single point with Bader charges (67 atoms, 80 k-points): 37 s on 16 vCPUs (AMD EPYC)."]}}